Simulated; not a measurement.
{"formula": "Cs2CaMnCl6", "space_group": "Fm-3m", "property": "electric field gradients and quadrupole couplings", "method": {"name": "r²SCAN+U+rVV10 (U = 1.7 eV on Mn)", "program": "dft", "known_error": "In our tests on 74 crystals, none a known magnet or with a U, 83 quadrupole couplings lay typically 10% from the measured ones, but small ones can be far off, and in four salts with nearly degenerate d orbitals Fe's Mössbauer splittings were mostly 1.6 to 3 times too large."}, "notes": ["The gradients are for atoms at rest. Vzz is the tensor's principal value of largest size. A coupling is the size of eQVzz/h, for the isotope's tabulated quadrupole moment Q (Stone, IAEA, INDC(NDS)-0833, 2021).", "The gradients are those of the magnetic state, whose order, uneven filling of the orbitals or slight distortion can give a site a gradient or an asymmetry that the structure's symmetry forbids. Where it makes a site's atoms differ, the largest is given. An NQR line leaves out the hyperfine field of that order, which would split it.", "The remaining notes are on the crystal's structure and ground state.", "In our tests on five chlorides and bromides, the gap in r²SCAN with a U was up to 1.5 eV too narrow.", "r²SCAN+U+rVV10 can choose the wrong magnetic order, or give one to a crystal that really has none."], "values": {"sites": {"Cs": {"Vzz_1e21_V_per_m2": 0.0}, "Ca": {"Vzz_1e21_V_per_m2": 0.0}, "Mn": {"Vzz_1e21_V_per_m2": 0.0}, "Cl": {"Vzz_1e21_V_per_m2": 6.64, "asymmetry": 0.0, "Vzz_axis": "along ⟨100⟩ (along its bonds to Ca and Mn)", "isotope": "35Cl", "quadrupole_coupling_size_MHz": 13.1, "highest_NQR_line_MHz": 6.56}}}, "structure": {"cell": {"a": 10.443}, "sites": [["Cs", "8c", 0.25, 0.25, 0.25], ["Ca", "4a", 0, 0, 0], ["Mn", "4b", 0.5, 0.5, 0.5], ["Cl", "24e", 0.2577, 0, 0]], "relaxed_in": "r²SCAN+U+rVV10 (U = 1.7 eV on Mn)", "starting_structure": "a calculated one from the Alexandria database"}, "ground_state": {"method": "r²SCAN+U+rVV10", "program": "dft", "energy_above_hull_meV_per_atom": 0, "magnetic_order": "antiferromagnetic"}, "notes_on_the_results": {"notes": ["Among the atoms of Cl, Vzz lies along 3 different directions.", "By Löwdin's projections, Cl's p orbital along the axis of Vzz holds 1.81 electrons, and the two across it 1.87 each on average. These counts move charge from anions to cations, so they compare only between sites with like neighbours, and to about 0.03 electron. In our tests an imbalance of under 0.2 electron followed the gradient poorly.", "The remaining notes are on the crystal's structure and ground state.", "The spins lie 7.4 Å or more apart and hardly couple, so they would be paramagnetic at all but the lowest temperatures."]}, "run_times": {"this_property": ["r²SCAN+U+rVV10 single point with electric field gradients (20 atoms, 64 k-points, spin-polarised): 40 s on 16 vCPUs (Intel Xeon).", "r²SCAN+U+rVV10 single point (20 atoms, 64 k-points, spin-polarised): 29 s on 16 vCPUs (Intel Xeon).", "Together these used 18 vCPU-minutes."]}}